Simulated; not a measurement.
{"formula": "CoMnBr4", "space_group": "C2/m", "property": "refractive index and optical absorption", "method": {"name": "r²SCAN+U+rVV10 by independent particles, moved to HSE06's gap, without excitons, local fields, phonons or spin–orbit coupling", "program": "dft", "known_error": "We have no test on magnets, and in our tests on 54 other crystals with direct gaps over 1.2 eV, it missed the refractive index measured below the gap by 3% on average."}, "notes": ["In a magnet one shift for all transitions is crude, and those within an ion's own shell, which colour many such crystals, are missing. Local fields would lower the index and the absorption most for light polarised perpendicular to its layers. In our tests on four layered semiconductors, that index less the one within the layers was 0.2 to 0.6 too high, so a large birefringence may be half the real one, and a small one many times too small or of the wrong sign.", "The onsets share the error of HSE06's gap. In our tests on 44 magnetic insulators of 3d metals, HSE06 missed the measured gap, mostly an edge of absorption, by 0.7 eV on average, and was usually too wide.", "The remaining notes are on the crystal's structure and ground state.", "In our tests on five chlorides and bromides, the gap in r²SCAN with a U was up to 1.5 eV too narrow.", "r²SCAN+U+rVV10 can choose the wrong magnetic order, or give one to a crystal that really has none."], "values": {"refractive_index_at_long_wavelengths": 1.98, "electronic_permittivity": 3.91, "refractive_index_at_589_nm": 2.03, "refractive_index_at_589_nm_by_polarisation": {"perpendicular to the bc plane": 1.99, "along c": 2.05, "along b": 2.05}, "birefringence_at_long_wavelengths": 0.051, "birefringence_at_589_nm": 0.055, "abbe_number": 27, "onset_of_direct_absorption_at_1_per_μm_eV": 3.79, "onset_above_band_gap_eV": 0.59, "onset_of_direct_absorption_at_10_per_μm_eV": 4.57, "direct_absorption_at_589_nm_per_μm": 0, "efficiency_of_an_ideal_solar_cell_0.5_μm_thick_by_direct_absorption_percent": 0.5}, "structure": {"cell": {"a": 14.022, "b": 3.802, "c": 6.592, "beta": 118.09}, "sites": [["Co", "2a", 0, 0, 0], ["Mn", "2d", 0, 0.5, 0.5], ["Br", "4i", 0.1206, 0, 0.4462], ["Br", "4i", 0.3817, 0, 0.0405]], "relaxed_in": "r²SCAN+U+rVV10 (U = 2.3 eV on Co and 1.7 eV on Mn)", "starting_structure": "a calculated one from the Alexandria database"}, "ground_state": {"method": "r²SCAN+U+rVV10", "program": "dft", "energy_above_hull_meV_per_atom": 5, "magnetic_order": "antiferromagnetic"}, "notes_on_the_results": {"notes": ["Every transition is moved up by 0.91 eV, which makes the least direct gap 3.25 eV, as in HSE06. The band gap in HSE06 is 3.20 eV, and without phonons nothing is absorbed between the two.", "The transition across r²SCAN+U+rVV10's least direct gap is forbidden or nearly so: its Kane energy 2|p|²/m is under 0.01 eV. The first transition at that point whose mean Kane energy is 1 eV or more lies 2.50 eV higher.", "Direct absorption that is under 1 per μm, but can still matter in a thick piece, begins at the least direct gap of 3.25 eV.", "Some polarisation reaches 1 per μm at 3.71 eV, and at 4.08 eV all of them do, a spread of 0.37 eV. The first polarisation lies at 51° from a and the last along b, 90° apart. In between, the strongest absorption falls back to 1.6 per μm, at 3.92 eV.", "Up to 10 eV, the mean ε₂, smoothed by 0.1 eV, has peaks of 1.5 at 4.9 eV and 6.3 at 7.9 eV.", "Sunlight (AM1.5G) offers 1.1 mA/cm² above the band gap of 3.20 eV, of which a film 500 nm thick on a mirror, with no reflection at its front, absorbs 0.2. With only the radiative loss of a perfect absorber with that gap, a film's efficiency would be 0.5%."]}, "run_times": {"this_property": ["HSE06 single point with band energies (12 atoms, 30 k-points, bands at 7 k-points, spin-polarised): 54 s on 16 vCPUs (Intel Xeon).", "r²SCAN+U+rVV10 single point with independent-particle optics (12 atoms, 144 k-points, 137 bands, k·p interpolation between the k-points, spin-polarised): 1.9 min on 16 vCPUs (Intel Xeon).", "r²SCAN+U+rVV10 single point with independent-particle optics (12 atoms, 144 k-points, 1 k-point for the optics, 42 empty bands, spin-polarised): 53 s on 16 vCPUs (Intel Xeon).", "Together these used 58 vCPU-minutes."]}}